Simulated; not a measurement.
{"formula": "Ba2PtSi", "space_group": "P2_1/m", "property": "relaxed structure and formation energy", "method": {"name": "r²SCAN", "program": "our DFT code", "known_error": "On alloys and other crystals with few anions or none in our tests, it missed measured formation enthalpies by 0.05 eV per atom and volumes by 1.5% on average. Its competing phases and elements may have used any of our builds. Put on one zero, their energies agreed within 0.13 meV per atom in nine of ten, but about one magnetic run in fifty ended in another state."}, "notes": ["The values with spin–orbit coupling rest on a further run, with no atom moved. All the others leave it out. In our tests on six compounds, our DFT code and VASP differed by 0.01 eV per atom on average in the coupling's effect on the formation energy.", "The hull is built from a list of measured and predicted phases of these elements, in the same method. Most of those were relaxed by a learned potential and then loosely by DFT, which in a few left the potential's cell as it was.", "In our tests the cohesive energies of 22 transition metals missed by 0.4 eV per atom on average, and a compound carries its elements' errors in proportion.", "The states at the Fermi level are averaged over about 0.1 eV.", "A label such as Ba1 counts that element's sites, in the structure's order.", "The formation energy is relative to bcc Ba, fcc Pt and diamond Si."], "caution": "Some of these results are doubtful; see the notes after them.", "structure": {"cell": {"a": 5.97, "b": 4.553, "c": 9.346, "beta": 99.68}, "sites": [["Ba", "2e", 0.2265, 0.25, 0.4348], ["Ba", "2e", 0.7261, 0.25, 0.9167], ["Pt", "2e", 0.1828, 0.25, 0.773], ["Si", "2e", 0.7044, 0.25, 0.264]], "relaxed_in": "r²SCAN", "before_relaxation": {"source": "a guess, made by putting other elements into a known structure and scaling its cell", "space_group": "P2_1/m", "cell": {"a": 6.06, "b": 4.696, "c": 9.254, "beta": 102.49}, "sites": [["Ba", "2e", 0.2108, 0.25, 0.4249], ["Ba", "2e", 0.7243, 0.25, 0.9285], ["Pt", "2e", 0.1755, 0.25, 0.7738], ["Si", "2e", 0.6676, 0.25, 0.2751]]}}, "values": {"formation_energy_eV_per_atom": -0.764, "energy_above_hull_meV_per_atom": 71, "cohesive_energy_eV_per_atom": 4.37, "band_gap_eV": 0.0, "states_at_fermi_level_per_eV_per_atom": 0.46, "unenhanced_sommerfeld_coefficient_mJ_per_K2_per_mol_of_atoms": 1.07, "density_g_per_cm3": 6.6, "volume_Å3_per_atom": 31.3, "magnetic_order": "none", "formation_energy_with_spin_orbit_eV_per_atom": -0.748, "band_gap_with_spin_orbit_eV": 0.0, "states_at_fermi_level_with_spin_orbit_per_eV_per_atom": 0.45, "dimensions_of_bonding": 3, "is_polar": false, "nearest_neighbours_Å": {"Pt–Si": 2.42, "Ba–Pt": 3.22}, "neighbours": {"Ba1": "3 Pt (1 at 3.22 and 2 at 3.65 Å), 4 Si (1 at 3.25, 1 at 3.50 and 2 at 3.59 Å) and 6 Ba (2 at 3.88, 2 at 4.00 and 2 at 4.05 Å)", "Ba2": "4 Pt (1 at 3.24, 1 at 3.30 and 2 at 3.65 Å), 3 Si (1 at 3.27 and 2 at 3.63 Å) and 6 Ba (2 at 4.04, 2 at 4.05 and 2 at 4.07 Å)", "Pt": "2 Si at 2.42 Å (141° apart) and 7 Ba at 3.22 to 3.65 Å", "Si": "2 Pt at 2.42 Å (141° apart) and 7 Ba at 3.25 to 3.63 Å"}, "lowest_mixture_of_other_formulas": [{"formula": "BaPtSi", "space_group": "P2_13", "share_of_atoms": 0.562, "formation_energy_eV_per_atom": -1.078, "structure_is_from": "the Materials Project"}, {"formula": "Ba3Pt", "space_group": "R-3", "share_of_atoms": 0.25, "formation_energy_eV_per_atom": -0.579, "structure_is_from": "our own calculations"}, {"formula": "Ba2Si", "space_group": "Pnma", "share_of_atoms": 0.188, "formation_energy_eV_per_atom": -0.448, "structure_is_from": "the Materials Project"}], "energy_above_that_mixture_meV_per_atom": 71}, "notes_on_the_results": {"notes": ["DFT reaches this structure both by itself and after a learned potential has taken the relaxation's first steps. No distortion of lower symmetry was looked for, except any that an order of spins or orbitals brings, so the crystal may be unstable against one.", "In a separate calculation of its elastic constants at 0 K, a strain lowered the structure's energy, so it came out mechanically unstable. These values are for it undistorted.", "Another structure of this formula, one built by analogy with a form of Mg₂PtSi, in space group P6_3/mmc, lies 7 meV per atom above the crystal.", "No moments survive from a start with parallel spins."]}, "run_times": {"relaxation_and_ground_state": ["The learned potential PET-MAD, first guess at the structure, which DFT may not use (8 atoms): 15 s on 4 vCPUs (AMD EPYC).", "Our DFT code, r²SCAN single point, 3 runs (8 atoms): from 13 s (144 k-points, light settings) to 20 s (36 k-points, spin-polarised) on 4 vCPUs (AMD EPYC), summing to 49 s.", "Our DFT code, r²SCAN single point, 2 runs (8 atoms): 8 s (144 k-points, spin-polarised, light settings) and 10 s (392 k-points) on 16 vCPUs (AMD EPYC).", "Our DFT code, r²SCAN relaxation (8 atoms, 168 k-points, 6 steps): 12 s on 16 vCPUs (AMD EPYC).", "Our DFT code, r²SCAN relaxation (8 atoms, 60 k-points, 5 steps): 16 s on 4 vCPUs (AMD EPYC).", "Our DFT code, r²SCAN single point with band energies (8 atoms, 196 k-points, bands at 272 k-points): 12 s on 16 vCPUs (AMD EPYC).", "Our DFT code, r²SCAN single point with density of states (8 atoms, 80 k-points, 640-point k-mesh for the density of states): 13 s on 16 vCPUs (AMD EPYC).", "Our DFT code, r²SCAN+SOC single point with density of states (8 atoms, 80 k-points, 640-point k-mesh for the density of states): 27 s on 16 vCPUs (AMD EPYC).", "Together these used 27 vCPU-minutes."]}}